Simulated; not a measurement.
{"formula": "Hf2PtGa2", "space_group": "P4/mbm", "property": "plasma frequency and Fermi velocity", "method": {"name": "r²SCAN", "program": "The DFT code and BoltzTraP2 26.3.1", "known_error": "In our tests on 28 metals, its plasma frequencies missed the measured ones by 13% in the median and were mostly too high, most of all in the magnets Fe and FeSn, at 1.7 and 2.6 times the measured."}, "notes": ["BoltzTraP2 interpolated the bands from 308 irreducible k-points. The sums over the Fermi surface are at 300 K, without spin–orbit coupling. The plasma frequency is Drude's, unscreened. All electrons are taken to have one mean free path λ, which isn't calculated. Correlations that make electrons heavier are left out."], "values": {"plasma_frequency_eV": 2.45, "rms_fermi_velocity_1e5_m_per_s": 3.48, "resistivity_times_mean_free_path_1e-16_ohm_m2": 31.5, "lowest_plasma_frequency_eV": 2.08, "highest_plasma_frequency_eV": 3.07, "resistivity_times_mean_free_path_along_best_axis_1e-16_ohm_m2": 21.8, "resistivity_times_mean_free_path_along_worst_axis_1e-16_ohm_m2": 40.4}, "structure": {"cell": {"a": 6.458, "c": 4.158}, "sites": [["Hf", "4g", 0.1714, 0.6714, 0], ["Pt", "2b", 0, 0, 0.5], ["Ga", "4h", 0.3651, 0.8651, 0.5]], "relaxed_in": "r²SCAN", "starting_structure": "a calculated one from the Alexandria database"}, "ground_state": {"method": "r²SCAN", "program": "dft", "energy_above_hull_meV_per_atom": 28, "magnetic_order": "none"}, "notes_on_the_results": {"notes": ["The plasma frequency is 2.08 eV in the ab plane and 3.07 along c, with a root mean square of 2.45. On their own k-mesh, these sums have 0.33 states per eV and atom at the Fermi level.", "The resistivity times λ is 40.4 × 10⁻¹⁶ Ω m² in the ab plane and 21.8 along c, with a harmonic mean of 31.5."]}, "run_times": {"this_property": ["r²SCAN single point with band energies (10 atoms, 250 k-points, bands at 54 k-points): 27 s on 4 vCPUs (Intel Xeon).", "r²SCAN single point with band energies, 4 runs (10 atoms, 250 k-points): from 10 s (bands at 126 k-points) to 15 s (bands at 308 k-points) on 16 vCPUs (AMD EPYC), summing to 53 s.", "BoltzTraP2, band interpolation and Boltzmann transport, 3 runs (10 atoms): from 3 s (5 bands, 54 irreducible k-points) to 4 s (6 bands, 308 irreducible k-points) on 4 vCPUs (Intel Xeon), summing to 10 s.", "Together these used 17 vCPU-minutes."]}}